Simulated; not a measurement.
{"series": "Ru adatoms on faces of Co", "what_changes": "the face", "about": "These values are gathered from the members' own records, and the series may have further members that aren't given here. A pair of members is compared in the methods that have both. The methods disagree on it if two put it in opposite orders, each by more than any stated margin, and it's otherwise too close to tell if one is within that margin. Signs are counted likewise. A percentage is null where the mean size is within the margin. Agreement between methods doesn't show that they're right.", "quantities": [{"quantity": "barrier for hopping, in the easiest direction, in eV", "methods_and_checks": ["Plane-wave PAW in the DFT code. Sites and paths were searched on a learned potential that was corrected to each member's first method, and were converged in every semilocal one, while any hybrid's values are single points. A barrier for hopping is the highest saddle on the lowest route that was found from the adatom's lowest site to a copy of it, less that site's energy. On flat faces, mostly of metals, r²SCAN+rVV10's barriers have a median error of 26% against 87 measurements, which misses our mark of 20%."], "members": [{"member": "Co(0001)", "RPBE": 0.117, "r²SCAN+rVV10": 0.066}, {"member": "Co(10-10)", "RPBE": 0.082, "r²SCAN+rVV10": 0.114}, {"member": "fcc Co(100)", "RPBE": 0.777, "r²SCAN+rVV10": 0.76}, {"member": "fcc Co(111)", "RPBE": 0.106, "r²SCAN+rVV10": 0.036}], "agreement": {"margin": 0.02, "r²SCAN+rVV10 against RPBE": {"on_each_member's_sign": {"agree": 4, "disagree": 0}, "on_each_pair's_order": {"agree": 3, "disagree": 2, "too_close_to_tell": 1}, "mean_difference": -0.0265, "mean_absolute_difference_as_percent_of_the_mean_size": 15.7, "mean_absolute_difference_in_changes_between_members_as_percent_of_their_mean_size": 16.2}}}, {"quantity": "adsorption energy, in eV", "methods_and_checks": ["Plane-wave PAW in the DFT code. Sites and paths were searched on a learned potential that was corrected to each member's first method, and were converged in every semilocal one, while any hybrid's values are single points. An adsorption energy is from the clean slab and the free atom, and is negative where the atom binds. Against 26 measured adsorption energies of metal atoms, nearly all on metals, r²SCAN+rVV10's median error is 26% (0.53 eV; always guessing the measured median gives 15%), and it binds too strongly in 21. That misses our mark of 10%."], "members": [{"member": "Co(0001)", "RPBE": -4.182, "r²SCAN+rVV10": -4.922}, {"member": "Co(10-10)", "RPBE": -4.622, "r²SCAN+rVV10": -5.481}, {"member": "fcc Co(100)", "RPBE": -4.66, "r²SCAN+rVV10": -4.99}, {"member": "fcc Co(111)", "RPBE": -4.281, "r²SCAN+rVV10": -5.162}], "agreement": {"margin": 0.02, "r²SCAN+rVV10 against RPBE": {"on_each_member's_sign": {"agree": 4, "disagree": 0}, "on_each_pair's_order": {"agree": 4, "disagree": 2}, "mean_difference": -0.702, "mean_absolute_difference_as_percent_of_the_mean_size": 15.8, "mean_absolute_difference_in_changes_between_members_as_percent_of_their_mean_size": 99.8}}}]}